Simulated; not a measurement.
{"formula": "La4CuAu3", "space_group": "Pmm2", "property": "Bader charges", "method": {"name": "r²SCAN, with Bader's analysis of the density", "program": "our DFT code", "known_error": "In our tests on over 100 crystals, our DFT code's and VASP's mean charges of an element differed by 0.01 e in the median, and by about 0.3 e at most, in perchlorates, where our DFT code's match a calculation with all the electrons."}, "notes": ["Sites are numbered by element in the order of the structure's list, and are given only where an element's atoms differ by 0.05 e or more.", "A Bader charge is not an oxidation state: in a salt it's usually smaller, and in an alloy it also counts how the atoms share the space.", "Our own script averages the atoms' charges, and gives any maximum of the density on a bond between two like atoms of a non-metal or metalloid to those atoms.", "Electrons between the atoms, as in an electride, count as an atom's unless the density has a maximum there.", "The values leave out spin–orbit coupling."], "structure": {"cell": {"a": 3.985, "b": 4.759, "c": 11.465}, "sites": [["La", "1a", 0, 0, 0], ["La", "1b", 0, 0.5, 0.2752], ["La", "1c", 0.5, 0, 0.5076], ["La", "1d", 0.5, 0.5, 0.7728], ["Cu", "1a", 0, 0, 0.7162], ["Au", "1b", 0, 0.5, 0.5611], ["Au", "1c", 0.5, 0, 0.2261], ["Au", "1d", 0.5, 0.5, 0.0521]], "relaxed_in": "r²SCAN", "starting_structure": "a calculated one from the Alexandria database"}, "values": {"mean_charges_e": {"La": 1.42, "Cu": -1.09, "Au": -1.53}, "charges_of_unlike_sites_e": {"La1": 1.43, "La2": 1.49, "La3": 1.43, "La4": 1.34, "Au1": -1.62, "Au2": -1.49, "Au3": -1.5}, "mean_basin_volumes_Å3": {"La": 24.4, "Cu": 25.4, "Au": 31.5}}, "ground_state": {"method": "r²SCAN", "program": "our DFT code", "energy_above_hull_meV_per_atom": 11, "magnetic_order": "none"}, "run_times": {"this_property": ["Our DFT code, r²SCAN single point with Bader charges (8 atoms, 432 k-points): 76 s on 4 vCPUs (AMD EPYC)."]}}